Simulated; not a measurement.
{"formula": "K3Ta2AsSe11", "space_group": "Cc", "property": "Bader charges", "method": {"name": "r²SCAN+rVV10, with Bader's analysis of the density", "program": "our DFT code", "known_error": "In our tests on over 100 crystals, our DFT code's and VASP's mean charges of an element differed by 0.01 e in the median, and by about 0.3 e at most, in perchlorates, where our DFT code's match a calculation with all the electrons."}, "notes": ["Sites are numbered by element in the order of the structure's list, and are given only where an element's atoms differ by 0.05 e or more.", "A Bader charge is not an oxidation state: in a salt it's usually smaller, and in an alloy it also counts how the atoms share the space.", "Our own script averages the atoms' charges, and gives any maximum of the density on a bond between two like atoms of a non-metal or metalloid to those atoms.", "The values leave out spin–orbit coupling.", "The remaining notes are on the crystal's structure and ground state.", "The gap in r²SCAN+rVV10 is typically 20 to 30% too narrow, by our tests."], "structure": {"cell": {"a": 14.902, "b": 12.882, "c": 9.946, "beta": 100.61}, "sites": [["K", "4a", 0, 0.0674, 0], ["K", "4a", 0.1174, 0.417, 0.7547], ["K", "4a", 0.2431, 0.0751, 0.6626], ["Ta", "4a", 0.1988, 0.2286, 0.2728], ["Ta", "4a", 0.3832, 0.2921, 0.0878], ["As", "4a", 0.4604, 0.1495, 0.8173], ["Se", "4a", 0.0372, 0.1703, 0.6742], ["Se", "4a", 0.087, 0.3117, 0.0724], ["Se", "4a", 0.1174, 0.3497, 0.4268], ["Se", "4a", 0.1271, 0.076, 0.3299], ["Se", "4a", 0.2031, 0.2019, 0.0127], ["Se", "4a", 0.2986, 0.4656, 0.0264], ["Se", "4a", 0.3078, 0.4062, 0.2521], ["Se", "4a", 0.332, 0.248, 0.4838], ["Se", "4a", 0.3683, 0.1554, 0.2945], ["Se", "4a", 0.3915, 0.3159, 0.8284], ["Se", "4a", 0.395, 0.0922, 0.0123]], "relaxed_in": "r²SCAN+rVV10", "starting_structure": "a measured one from the Crystallography Open Database"}, "values": {"mean_charges_e": {"K": 0.84, "Ta": 1.86, "As": 0.44, "Se": -0.61}, "charges_of_unlike_sites_e": {"Se1": -0.88, "Se2": -0.53, "Se3": -0.67, "Se4": -0.91, "Se5": -0.51, "Se6": -0.49, "Se7": -0.47, "Se8": -0.45, "Se9": -0.47, "Se10": -0.62, "Se11": -0.68}, "mean_basin_volumes_Å3": {"K": 22.0, "Ta": 13.3, "As": 24.1, "Se": 32.0}}, "ground_state": {"method": "r²SCAN+rVV10", "program": "our DFT code", "energy_above_hull_meV_per_atom": 0, "magnetic_order": "none"}, "run_times": {"this_property": ["Our DFT code, r²SCAN+rVV10 single point with Bader charges (34 atoms, 45 k-points): 42 s on 16 vCPUs (AMD EPYC)."]}}